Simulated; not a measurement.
{"title": "Pt dissolved in ScAl", "series": ["Guests in ScAl, on the Al site", "Guests in ScAl, on the Sc site", "Pt in intermetallic compounds, on a host atom's site"], "method": "Plane-wave PAW DFT in our DFT code, in a neutral periodic cell of the ideal crystal, of fixed size, at 0 K, with no zero-point energy or spin–orbit coupling. The learned potential PET-OMat-S 1.0 proposed starting structures, and gives none of the values. r²SCAN relaxed them with quicker settings: a 2×2×2 k-mesh, a smearing of 0.2 eV, coarser grids, larger cores for a host's late metals, and plane waves that fade out around 390 eV. r²SCAN's energies are single points at those structures, on a 5×5×5 mesh (interpolated from a coarser one) with that cutoff at 570 eV and a search for lower electronic and magnetic states, and are extrapolated from a smearing of 0.1 eV to none. PBEsol, RPBE and optB86b-vdW gave single points on the coarse mesh, with spin only where r²SCAN has moments and with those structures stretched to each one's own lattice, and take r²SCAN's correction for the mesh.", "definitions": "A solution energy is that of putting one guest atom in the crystal, and is positive where that costs energy. The guest comes from face-centred cubic Pt. A removed host atom goes to a reservoir at either of two limits. Each is where the host meets that pure element (hexagonal close-packed Sc; face-centred cubic Al) or, if that comes first, where the other element's vacancies cost nothing. Each method has its own limits, which are named as in r²SCAN. These are outer bounds, which ignore antisites, the host's other compounds and any that the guest would form. A relaxation volume is by how much the defect would swell a free crystal, from the cell's pressure. The strain energy is roughly what that swelling would take off the solution energy, and hasn't been taken off. A route's highest saddle includes the making of any vacancy, and so is its activation energy in equilibrium, along its easiest direction. Routes and sites that aren't listed aren't compared, and may be lower.", "known_errors": "These solution energies haven't been checked against measurements. In compounds, activation energies were on average 51% off the measured ones, and 9 of 10 were too high. That misses our mark for the values. In tests, a final mesh 1.6 times as dense moved 9 solution energies by 0.03 eV on average (0.9% of their size, and 0.06 eV at most). Cells of twice the size moved 15 solution energies by 0.05 eV on average (1.4% of their size, and 0.19 eV at most). VASP in our DFT code's place moved 9 solution energies by 0.01 eV on average (0.3% of their size, and 0.03 eV at most).", "doubts": ["Some of these results are doubtful; see the notes after them."], "host": {"name": "ScAl", "structure": "CsCl type", "space_group": "Pm-3m (221)", "r²SCAN lattice constants, Å": [3.371, 3.371, 3.371], "r²SCAN bulk modulus, GPa": 81, "supercell": "108 sites, at least 14.3 Å from their images", "formation energy, eV per atom": {"r²SCAN": -0.49, "PBEsol": -0.47, "RPBE": -0.43, "optB86b-vdW": -0.48}, "r²SCAN mean Bader charges, e": {"Sc": 1.28, "Al": -1.28}, "r²SCAN chemical potentials, in eV from the pure elements'": {"Sc-rich": {"Sc": 0.0, "Al": -0.98}, "Al-rich": {"Sc": -0.98, "Al": 0.0}}}, "sites": {"on the Sc site": {"solution energy, eV": {"against pure Sc": {"r²SCAN": -0.76, "PBEsol": -0.65, "RPBE": -0.81, "optB86b-vdW": -0.65}, "Sc-rich": {"r²SCAN": -0.76, "PBEsol": -0.65, "RPBE": -0.81, "optB86b-vdW": -0.65}, "Al-rich": {"r²SCAN": -1.75, "PBEsol": -1.59, "RPBE": -1.67, "optB86b-vdW": -1.6}}, "agreement": "r²SCAN, PBEsol, RPBE and optB86b-vdW put its value against pure Sc from -0.81 to -0.65 eV, a spread of 21% of r²SCAN's value.", "in r²SCAN": {"guest's nearest atoms' distances, Å": {"Al": [2.66, 2.66, 2.66, 2.67, 2.67, 2.67, 2.67, 2.68], "Sc": [3.37, 3.38, 3.39, 3.41, 3.42, 3.43]}, "guest's Bader charge, e": -3.16, "guest's Bader volume, Å³": 30.9, "guest's moment, μB": 0.0, "relaxation volume, Å³": -7.0, "those distances in the perfect crystal, Å": {"Al": [2.92, 2.92, 2.92, 2.92, 2.92, 2.92, 2.92, 2.92], "Sc": [3.37, 3.37, 3.37, 3.37, 3.37, 3.37]}, "guest's distance from the site, Å": 0.03, "largest move of a host atom, Å": 0.27, "strain energy of the fixed cell, eV": 0.01, "atoms around the guest (x y z from it, Å)": "Al -1.53 -1.53 1.55; Al -1.53 -1.52 -1.56; Al 1.56 -1.52 1.54; Al -1.52 1.56 1.53; Al 1.55 -1.51 -1.55; Al -1.52 1.56 -1.55; Al 1.55 1.56 1.53; Al 1.54 1.55 -1.54; Sc 0.02 -3.37 -0.01; Sc -3.38 0.02 -0.01; Sc 0.02 0.02 3.39; Sc 0.02 0.02 -3.41; Sc 3.42 0.02 -0.01; Sc 0.02 3.43 -0.01"}}, "on the Al site": {"solution energy, eV": {"against pure Al": {"r²SCAN": -1.4, "PBEsol": -1.23, "RPBE": -1.32, "optB86b-vdW": -1.27}, "Sc-rich": {"r²SCAN": -2.39, "PBEsol": -2.16, "RPBE": -2.19, "optB86b-vdW": -2.22}, "Al-rich": {"r²SCAN": -1.4, "PBEsol": -1.23, "RPBE": -1.32, "optB86b-vdW": -1.27}}, "agreement": "r²SCAN, PBEsol, RPBE and optB86b-vdW put its value against pure Al from -1.40 to -1.23 eV, a spread of 12% of r²SCAN's value.", "in r²SCAN": {"guest's nearest atoms' distances, Å": {"Sc": [2.87, 2.87, 2.88, 2.88, 2.88, 2.89, 2.89, 2.89], "Al": [3.39, 3.4, 3.41, 3.42, 3.42, 3.43]}, "guest's Bader charge, e": -2.45, "guest's Bader volume, Å³": 31.3, "guest's moment, μB": 0.0, "relaxation volume, Å³": -2.5, "those distances in the perfect crystal, Å": {"Sc": [2.92, 2.92, 2.92, 2.92, 2.92, 2.92, 2.92, 2.92], "Al": [3.37, 3.37, 3.37, 3.37, 3.37, 3.37]}, "guest's distance from the site, Å": 0.02, "largest move of a host atom, Å": 0.04, "strain energy of the fixed cell, eV": 0.0, "atoms around the guest (x y z from it, Å)": "Sc -1.66 -1.65 1.66; Sc 1.67 -1.65 1.66; Sc -1.66 -1.65 -1.67; Sc 1.67 -1.65 -1.67; Sc -1.66 1.68 1.66; Sc 1.67 1.68 1.66; Sc -1.66 1.67 -1.67; Sc 1.67 1.67 -1.67; Al 0.00 -3.39 -0.01; Al -3.40 0.01 0.00; Al 0.00 0.01 3.41; Al 3.42 0.01 0.00; Al 0.00 0.01 -3.42; Al 0.00 3.43 -0.01"}}}, "compared": {"Sc-rich": {"lowest of these sites": {"r²SCAN": "Al site", "PBEsol": "Al site", "RPBE": "Al site", "optB86b-vdW": "Al site"}, "each route's highest saddle over the guest on its lowest site, eV": {"by Sc vacancies": {"r²SCAN": 3.83, "PBEsol": 3.79, "RPBE": 3.26, "optB86b-vdW": 3.62}, "by Al vacancies": {"PBEsol": 2.93, "RPBE": 2.55, "optB86b-vdW": 2.73}}, "lowest of these routes": {"r²SCAN": "by Al vacancies", "PBEsol": "by Al vacancies", "RPBE": "by Al vacancies", "optB86b-vdW": "by Al vacancies"}}, "Al-rich": {"lowest of these sites": {"r²SCAN": "Sc site", "PBEsol": "Sc site", "RPBE": "Sc site", "optB86b-vdW": "Sc site"}, "each route's highest saddle over the guest on its lowest site, eV": {"by Sc vacancies": {"r²SCAN": 1.22, "PBEsol": 1.35, "RPBE": 1.01, "optB86b-vdW": 1.09}, "by Al vacancies": {"PBEsol": 4.22, "RPBE": 3.76, "optB86b-vdW": 4.01}}, "lowest of these routes": {"r²SCAN": "by Sc vacancies", "PBEsol": "by Sc vacancies", "RPBE": "by Sc vacancies", "optB86b-vdW": "by Sc vacancies"}}}, "notes_on_the_results": {"doubts": ["In r²SCAN the guest and a vacancy on the Sc sites still repel by 0.40 eV when 4.77 Å apart. If that comes from the cell's size, that site's solution, binding and activation energies are off by up to as much.", "The route by Sc vacancies has doubts, which its own record lists.", "The route by Al vacancies has doubts, which its own record lists."]}, "run_times": ["r²SCAN relaxation of the perfect supercell, in our DFT code (108 atoms): 83 s on 16 vCPUs (AMD EPYC).", "r²SCAN single points at the full cutoff, on the fine mesh with a search for lower electronic states, and on the coarse mesh, in our DFT code, 3 runs (108 atoms): 39 to 45 s each on one H100.", "single points in PBEsol, RPBE, optB86b-vdW, in our DFT code, 3 runs (108 atoms): 10 to 17 s each on one H100.", "relaxations of a reference crystal or molecule in each functional, in our DFT code, 8 runs (1 to 2 atoms): 6 to 34 s each on 8 vCPUs (AMD EPYC, AMD EPYC 9755).", "a search for single sites' forms with the learned potential PET-OMat-S 1.0, which only proposes structures, 2 runs (108 atoms): 50 to 64 s each on 4 vCPUs (AMD EPYC, Intel Xeon).", "r²SCAN relaxations of one site, in our DFT code, 2 runs (108 atoms): 80 to 85 s each on 8 vCPUs (AMD EPYC 9755)."]}